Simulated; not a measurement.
{"property": "adsorption energy", "adsorbate": "O", "adsorbate_name": "oxygen atom", "adsorbate_formula": "O", "surface": "bare Ta(110)", "series": ["Adsorption of single atoms on bare Ta(110), changing the element", "Adsorption of OHx on bare Ta(110), changing the number of H", "Adsorption of O on the close-packed faces of bare metals, changing the metal"], "definition": "The energy of the slab with one adsorbate, less those of the relaxed clean slab and the free adsorbate, so that a negative one means binding. It has no zero-point, thermal or spin–orbit term.", "method": "Plane-wave PAW DFT, with a dipole correction and Gaussian smearing of 0.2 eV, extrapolated to none. r²SCAN+rVV10 relaxed the slabs at a cutoff of 570 eV with a shifted 3×3 mesh. rev-vdW-DF2, vdW-DF2 and RPBE each relaxed the lowest structure and its references again, with no search of its own (so a looser form may be lower in it) and with the slab scaled to its own lattice, at 510 eV (570 for vdW-DF2). The free adsorbate is in a box, at Γ with 0.01 eV of smearing. The DFT code's cutoffs are the middle of a smooth edge, and its single points have its search for lower electronic states. The slab's runs have no spin, and that with the adsorbate was tested for a magnetic state.", "slab": "The slab was cut from the bulk crystal, with 4 atomic layers. The lowest 2 are held at the bulk's places. Its cell has 64 Ta, and one adsorbate on one side, which is 0.81 per nm².", "search": "The learned potential PET-MAD with D3 and another learned potential proposed poses from 128 starts and 8 further moves. DFT took a few steps in 2 trials, and went on to relax 1. The search didn't look for reactions with the surface or for sites beneath it, which may lie lower. Starts were put in contact, so a barrier may lie between the gas and a structure here.", "known_errors": "Against 21 measured energies of atoms, CH₃, CO and NO on late transition metals, most at a higher coverage than ours, r²SCAN+rVV10 failed our check. It missed them by 0.55 eV on average (23% of their mean), always binding too strongly, and changes between like cases by 0.14 eV (38%). The other methods' errors in the energies were 20% in rev-vdW-DF2, 8% in vdW-DF2 and 8% in RPBE. For CO and NO alone r²SCAN+rVV10's error was 51%, and it put CO on another site on 4 of 5 metals where it is measured on top. Against the RPA on its own structures, on Cu, Ru, Mo and TiN, r²SCAN+rVV10 bound molecules more strongly by 0.42 eV on average (44%, in 38 cases), and atoms and radicals by 0.45 eV (12%, in 17). rev-vdW-DF2 did so by 21% and 13%. In 70 random cases, two searches that were at least as thorough as this one differed by over 0.05 eV in five (by up to 1.2 eV, or about 50%), and in a sixth only one of them found a minimum with the molecule whole. So a lower structure is missed in a few per cent or more. In 25 cases, 1.3 to 2 times the area moved the energy by 0.02 eV on average (1%), and 0.19 at most. On ten metallic faces two more held layers moved CO's and O's energies by 0.06 eV on average (2%), and by 0.13 at most.", "adsorption_energy_eV": {"r²SCAN+rVV10": -8.25, "rev-vdW-DF2": -8.14, "vdW-DF2": -7.75, "RPBE": -7.58}, "agreement": "The 4 functionals agree on the sign. They span 0.67 eV, or 8% of r²SCAN+rVV10's value.", "the_same_from_half_of_O2_eV": {"r²SCAN+rVV10": -5.42, "rev-vdW-DF2": -5.06, "vdW-DF2": -5.05, "RPBE": -4.68}, "in_r²SCAN+rVV10": {"geometry": {"about": "A bond here is a distance within 0.4 Å of the sum of two covalent radii, or 0.3 Å with H.", "binding": "It is bonded to 3 Ta of the surface, in a hollow with no atom of the next layer beneath it.", "bonds_to_the_surface": {"adsorbate O to surface Ta": {"ang": [2.03, 2.03, 2.07], "bond_index_ICOBI": [0.62, 0.62, 0.54]}}, "height_of_its_lowest_O_over_the_outermost_Ta_ang": 1.1, "largest_move_in_the_slab_but_for_H_ang": {"Ta": 0.25}, "shortest_distance_to_its_periodic_images_ang": 11.41}, "parts_of_the_energy_eV": {"straining_the_slab": 0.25, "joining_the_two_in_those_shapes": -8.5}, "rVV10's_term_within_the_whole_eV": -0.09, "bader_charges_e": {"net_on_the_adsorbate's_atoms": -1.27, "at_its_closest_bonds_before_and_after": {"surface Ta": [-0.13, 0.37]}}, "work_function_clean_and_covered_eV": [4.98, 4.86], "d_band_centre_of_the_clean_site_from_the_fermi_level_eV": {"Ta": 1.24}, "moments_muB": {"free_adsorbate": 2.0, "clean_slab": 0.0, "slab_with_the_adsorbate": 0.0, "of_which_on_the_adsorbate_by_hirshfeld": 0.0}, "vibrations": {"about": "Harmonic and unscaled. The slab is fixed. Modes against the surface are rough, and those under 100 cm⁻¹ aren't listed.", "adsorbed_per_cm": [478, 404, 344], "change_of_zero_point_energy_on_adsorption_eV": 0.08}, "structure": {"about": "In Å, from the slab's nearest atom, with z along the outward normal.", "cell_ang": [[11.41, 0.0, 0.0], [-3.803, 10.757, 0.0], [0.0, 0.0, 24.0]], "adsorbate": ["O 0.33 1.71 1.04"], "nearest_atoms_of_the_slab": ["Ta 0.00 0.00 0.00", "Ta 1.83 2.59 0.00", "Ta -1.14 2.75 0.02", "Ta 2.93 -0.13 -0.11", "Ta 0.95 1.27 -2.32", "Ta 0.93 5.33 -0.09", "Ta -2.88 -0.07 -0.09", "Ta -0.02 3.96 -2.28", "Ta -1.91 1.28 -2.28", "Ta -1.95 5.41 -0.04"]}}, "as_the_other_functionals_relaxed_it": {"rev-vdW-DF2": {"lattice_longer_by_percent": 0.2, "bond_from_its_O_to_Ta_ang": 2.04}, "vdW-DF2": {"lattice_longer_by_percent": 2.7, "bond_from_its_O_to_Ta_ang": 2.08}, "RPBE": {"lattice_longer_by_percent": 1.4, "bond_from_its_O_to_Ta_ang": 2.06}}, "orbital_levels_from_the_vacuum_eV": {"about": "An empty level within 1.2 eV of the vacuum is left out.", "r²SCAN+rVV10": {"free_adsorbate": {"highest_filled": -7.89, "lowest_empty": -5.43}}}, "runs_below": "They are those on the slab with its adsorbate, and any that ran out of memory. The references' had like inputs, and are left out with their warnings. The first steps were stopped after six on purpose, which the DFT code can call a failure.", "run_times": ["relaxations with a learned potential, and not DFT (65 atoms): 7 s on one shared H100.", "search for poses with the learned potential PET-MAD-S 1.6.0 and D3 (65 atoms): 303 s on 16 vCPUs (AMD EPYC).", "run in the DFT code that needed more memory, 7 runs: 252 to 841 s each on 8 vCPUs (AMD EPYC).", "r²SCAN+rVV10 first steps from several poses in the DFT code (65 atoms): 716 s on 16 vCPUs (Intel Xeon).", "r²SCAN+rVV10 forces at displaced structures, for vibrations, in the DFT code (65 atoms): 729 s on 16 vCPUs (AMD EPYC).", "r²SCAN+rVV10 single point (65 atoms): 3,159 s on 16 vCPUs (AMD EPYC).", "rev-vdW-DF2 relaxation (65 atoms): 494 s on 8 vCPUs (AMD EPYC).", "rev-vdW-DF2 single point (65 atoms): 267 s on 8 vCPUs (AMD EPYC).", "vdW-DF2 relaxation (65 atoms): 321 s on 16 vCPUs (AMD EPYC).", "vdW-DF2 single point (65 atoms): 273 s on 8 vCPUs (AMD EPYC).", "RPBE relaxation (65 atoms): 556 s on 8 vCPUs (AMD EPYC).", "RPBE single point (65 atoms): 268 s on 8 vCPUs (AMD EPYC)."]}